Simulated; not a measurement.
{"formula": "ScAlGe2", "space_group": "P4/mmm", "property": "relaxed structure and formation energy", "method": {"name": "r²SCAN", "program": "dft", "known_error": "On alloys and other crystals with few anions or none in our tests, it missed measured formation enthalpies by 0.05 eV per atom and volumes by 1.5% on average. Its competing phases and elements may have used any of our builds. Put on one zero, their energies agreed within 0.13 meV per atom in nine of ten, but about one magnetic run in fifty ended in another state."}, "notes": ["A learned potential took the relaxation's first steps, and DFT finished it. No distortion of lower symmetry was looked for, except any that an order of spins or orbitals brings, so the crystal may be unstable against one.", "The hull is built from a list of measured and predicted phases of these elements, in the same method. Most of those were relaxed by a learned potential and then loosely by DFT, which in a few left the potential's cell as it was.", "In our tests the cohesive energies of 22 transition metals missed by 0.4 eV per atom on average, and a compound carries its elements' errors in proportion.", "The states at the Fermi level are averaged over about 0.1 eV.", "The formation energy is relative to hcp Sc (ferromagnetic in r²SCAN, unlike the real metal; the moments lower that metal by about 40 meV per Sc atom), fcc Al and diamond Ge.", "Our list of phases has no other structure of this formula, so none was compared."], "values": {"formation_energy_eV_per_atom": -0.343, "energy_above_hull_meV_per_atom": 136, "cohesive_energy_eV_per_atom": 4.19, "band_gap_eV": 0.0, "states_at_fermi_level_per_eV_per_atom": 0.45, "unenhanced_sommerfeld_coefficient_mJ_per_K2_per_mol_of_atoms": 1.07, "density_g_per_cm3": 5.14, "volume_Å3_per_atom": 17.54, "magnetic_order": "none", "dimensions_of_bonding": 3, "is_polar": false, "nearest_neighbours_Å": {"Al–Ge": 2.88, "Sc–Ge": 2.88}, "neighbours": {"Sc": "8 Ge at 2.88 Å and 4 Al at 3.01 Å [cuboctahedron]", "Al": "8 Ge at 2.88 Å and 4 Sc at 3.01 Å [cuboctahedron]", "Ge": "4 Sc at 2.88 Å, 4 Al at 2.88 Å and 4 Ge at 3.01 Å [cuboctahedron]"}, "shortest_distances_of_other_pairs_Å": {"Sc–Sc": 3.87, "Al–Al": 3.87}, "lowest_mixture_of_other_formulas": [{"formula": "ScAlGe", "space_group": "Cmcm", "share_of_atoms": 0.75, "formation_energy_eV_per_atom": -0.639, "structure_is_from": "the Materials Project"}, {"formula": "Ge", "share_of_atoms": 0.25}], "energy_above_that_mixture_meV_per_atom": 136}, "structure": {"cell": {"a": 4.257, "c": 3.871}, "sites": [["Sc", "1a", 0, 0, 0], ["Al", "1c", 0.5, 0.5, 0], ["Ge", "2e", 0, 0.5, 0.5]], "relaxed_in": "r²SCAN", "before_relaxation": {"source": "a calculated one from the Alexandria database", "space_group": "P4/mmm", "cell": {"a": 4.3, "c": 3.869}, "sites": [["Sc", "1a", 0, 0, 0], ["Al", "1c", 0.5, 0.5, 0], ["Ge", "2e", 0, 0.5, 0.5]]}}, "notes_on_the_results": {"notes": ["No lower state came from starting with parallel or opposed spins."]}, "run_times": {"relaxation_and_ground_state": ["The learned potential PET-MAD, first guess at the structure, which DFT may not use (4 atoms): 8 s on 4 vCPUs (AMD EPYC).", "r²SCAN single point, 9 runs: from 4 s (4 atoms, 128 k-points, spin-polarised) to 19 s (8 atoms, 216 k-points, spin-polarised, light settings) on 4 vCPUs (Intel Xeon), summing to 81 s.", "r²SCAN relaxation (4 atoms, 588 k-points, 5 steps): 11 s on 4 vCPUs (Intel Xeon).", "r²SCAN relaxation (4 atoms, 2,904 k-points, 5 steps): 8 s on 16 vCPUs (Intel Xeon).", "r²SCAN single point with band energies (4 atoms, 600 k-points, bands at 283 k-points): 11 s on 4 vCPUs (Intel Xeon).", "Together these used 9.5 vCPU-minutes."]}}